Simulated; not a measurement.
{"material": "amorphous Nb₂Si₂O₉ on Ge", "family": "amorphous insulators on silicon, germanium and other cubic channels", "design": {"channel": "Ge", "host": "Nb", "guest": "Si", "share": 0.5, "nitrogen": 0}, "what": "one cell of amorphous Nb₂Si₂O₉", "formula": "Nb16O72Si16", "method": "Quenched from the melt with the learned potential PET-MAD, which also gave the vibrations, and relaxed with its cell in r²SCAN (our DFT code). The gap with vibrations is from one snapshot, so its difference from the gap at rest is noisy. A gap is at Γ. It passes over one filled level for every 20 anions, and up to as many empty ones that are spread over fewer than ten atoms. The number of empty levels that are passed over is 1 in r²SCAN, 1 in HSE06, and in dielectric-dependent PBE0 0 at rest and 1 in the snapshot. So those four gaps may not all end on the same level. With no empty level passed over in each, and the same filled ones, the gaps would be 3.79, 4.84, 6.39 and 6.11 eV. Our DFT code is version 0.2.0, and VASP is version 6.6.1, in our patched build r10. PET-MAD gives forces in two ways, as the gradient of its energy and by a quicker direct prediction, which needn't agree with it. This cell was quenched with the gradient, and the glasses in the method's own check against measurements with the direct forces. The optical permittivity is from r²SCAN in VASP.", "check_against_measurements": {"summary": "This method failed its check, against internal photoemission from one group on 12 channels and photoemission from seven groups on silicon. Between channels, a change in the insulator's conduction edge over the channel's valence edge was 0.68 eV off (root mean square), where 0.5 was allowed and predicting no change gives 0.70. A change of insulator was 0.69 eV off for electrons, against 0.64, and 0.87 for holes, against 0.92. Without silica, both were about twice as far off as predicting no change. Against internal photoemission, the conduction edges of insulators other than silica lay 0.5 eV too low on silicon, on average, and 0.5 eV too high on germanium. Barriers for holes were 0.7 eV too high on average, and Al₂O₃'s and HfO₂'s on silicon 0.9 to 2.3 eV too high. Nine of the alloy channels weren't compared, SiGe among them. The channel's gap, which the barrier for electrons subtracts, is unchecked, as are the density, the permittivity and the bonds.", "properties": {}}, "caveats": ["By our own rule, a cell is partly crystallised if its cations' strongest Bragg peak is over half a perfect crystal's. Glassy ones have 0.15 to 0.4 of it, and some lie between.", "The hybrid's gaps of these glasses can miss those of real films by about 2 eV either way. Silica's is 9.9 eV against a measured 8.9 (Afanas'ev and Stesmans, 2000)."], "quench_ps": 13.8, "partly_crystallised": false, "density_g_cm3": 3.09, "optical_permittivity_zz": 3.006, "gap_ev": {"r2scan": 3.909, "hse06": 4.975, "dielectric_dependent_pbe0": 6.386, "dielectric_dependent_pbe0_with_vibrations": 6.299}, "cations": {"Nb": {"anions_around": 5.062, "median_bond_angstrom": 1.917}, "Si": {"anions_around": 4.062, "median_bond_angstrom": 1.621}}, "largest_force_left_ev_angstrom": 0.053, "structure_from_learned_potential": {"lattice_angstrom": [[12.04, 0.0, 0.0], [0.0, 12.04, 0.0], [0.0, 0.0, 12.04]], "sites_fractional": [["O", 0.0476, 0.517, 0.1277], ["Nb", 0.2388, 0.4945, 0.3756], ["Si", 0.2053, 0.1689, 0.4375], ["Nb", 0.9046, 0.5714, 0.1782], ["O", 0.4409, 0.3922, 0.003], ["O", 0.0658, 0.0758, 0.6855], ["O", 0.2597, 0.3748, 0.8747], ["Nb", 0.1003, 0.7677, 0.3013], ["Nb", 0.9317, 0.6609, 0.4878], ["O", 0.4022, 0.74, 0.7613], ["O", 0.5179, 0.4053, 0.2101], ["O", 0.3357, 0.5709, 0.9281], ["Nb", 0.9938, 0.1932, 0.994], ["Si", 0.3202, 0.442, 0.9733], ["O", 0.4565, 0.1764, 0.5492], ["O", 0.0407, 0.5831, 0.574], ["O", 0.7748, 0.9515, 0.2122], ["O", 0.4551, 0.2115, 0.125], ["Si", 0.299, 0.9754, 0.3138], ["O", 0.1905, 0.6348, 0.342], ["Si", 0.4674, 0.1162, 0.2178], ["Nb", 0.7077, 0.6518, 0.66], ["O", 0.4644, 0.1742, 0.3389], ["O", 0.7724, 0.9343, 0.9029], ["O", 0.4589, 0.9284, 0.6567], ["O", 0.8645, 0.5177, 0.4502], ["O", 0.9632, 0.6497, 0.3084], ["O", 0.0142, 0.0902, 0.1098], ["O", 0.2221, 0.0691, 0.9799], ["Nb", 0.6197, 0.9674, 0.9339], ["O", 0.0823, 0.2215, 0.436], ["O", 0.9048, 0.6485, 0.0244], ["Si", 0.6438, 0.9368, 0.1976], ["O", 0.8456, 0.2905, 0.4536], ["O", 0.0114, 0.9083, 0.2885], ["O", 0.8827, 0.9643, 0.7212], ["O", 0.215, 0.079, 0.3391], ["Nb", 0.9283, 0.9821, 0.1871], ["O", 0.9402, 0.881, 0.0739], ["O", 0.7546, 0.6591, 0.1968], ["O", 0.6629, 0.5317, 0.5683], ["O", 0.2307, 0.0997, 0.5499], ["Si", 0.4298, 0.2537, 0.4422], ["O", 0.8419, 0.427, 0.6601], ["O", 0.6781, 0.3014, 0.5917], ["O", 0.9526, 0.065, 0.902], ["Nb", 0.9326, 0.1745, 0.4198], ["O", 0.3832, 0.9577, 0.418], ["O", 0.5751, 0.8615, 0.8268], ["Nb", 0.4798, 0.0181, 0.5278], ["O", 0.7121, 0.309, 0.8509], ["O", 0.6005, 0.8383, 0.2779], ["Si", 0.1467, 0.5307, 0.6368], ["O", 0.8548, 0.7017, 0.6189], ["O", 0.5866, 0.0561, 0.2111], ["O", 0.0877, 0.7466, 0.1457], ["O", 0.7721, 0.718, 0.4232], ["O", 0.2135, 0.2373, 0.7163], ["O", 0.4628, 0.0193, 0.9307], ["Nb", 0.6705, 0.6999, 0.3137], ["O", 0.9179, 0.0593, 0.5248], ["O", 0.1305, 0.6802, 0.9186], ["O", 0.2784, 0.8354, 0.9128], ["O", 0.2701, 0.0287, 0.7509], ["O", 0.5887, 0.7552, 0.6385], ["Si", 0.524, 0.4586, 0.3346], ["Si", 0.1262, 0.4107, 0.1417], ["Si", 0.5131, 0.3319, 0.0996], ["Si", 0.8976, 0.9495, 0.8558], ["O", 0.8756, 0.1831, 0.696], ["O", 0.6648, 0.1199, 0.9505], ["Nb", 0.3105, 0.9898, 0.8991], ["O", 0.845, 0.2397, 0.0083], ["O", 0.9747, 0.8403, 0.8721], ["Nb", 0.2729, 0.6866, 0.8453], ["O", 0.6626, 0.4238, 0.3631], ["Nb", 0.0127, 0.7501, 0.9997], ["O", 0.0372, 0.7724, 0.4518], ["O", 0.2305, 0.8621, 0.2961], ["O", 0.6384, 0.3107, 0.0562], ["Nb", 0.7762, 0.3045, 0.7064], ["O", 0.0688, 0.3006, 0.0916], ["O", 0.2128, 0.6219, 0.7135], ["Si", 0.7138, 0.2443, 0.9689], ["O", 0.7067, 0.6112, 0.7961], ["O", 0.8962, 0.1221, 0.2864], ["O", 0.2255, 0.4866, 0.5339], ["O", 0.1562, 0.4032, 0.276], ["O", 0.6146, 0.8969, 0.0704], ["O", 0.6138, 1.0, 0.485], ["Si", 0.9356, 0.0685, 0.6587], ["O", 0.8453, 0.445, 0.2025], ["O", 0.5585, 0.5937, 0.3412], ["O", 0.0612, 0.2722, 0.8693], ["Si", 0.1939, 0.111, 0.6786], ["Si", 0.5035, 0.8182, 0.7211], ["Nb", 0.7475, 0.4231, 0.488], ["O", 0.2939, 0.2716, 0.43], ["O", 0.373, 0.0194, 0.2088], ["O", 0.1136, 0.4287, 0.7186], ["O", 0.2449, 0.4377, 0.0833], ["O", 0.4862, 0.3727, 0.4381], ["O", 0.3798, 0.5006, 0.3299], ["Si", 0.1595, 0.3296, 0.7976]]}, "structure_after_r2scan": {"lattice_angstrom": [[11.343, -0.343, -0.004], [-0.343, 11.786, -0.14], [-0.004, -0.14, 12.423]], "sites_fractional": [["O", 0.0402, 0.4796, 0.1512], ["Nb", 0.2718, 0.5026, 0.3749], ["Si", 0.1674, 0.1329, 0.4504], ["Nb", 0.909, 0.5704, 0.1803], ["O", 0.46, 0.4111, 0.9987], ["O", 0.0536, 0.0469, 0.7027], ["O", 0.2754, 0.3814, 0.8669], ["Nb", 0.0986, 0.7602, 0.3031], ["Nb", 0.9372, 0.6596, 0.4938], ["O", 0.3916, 0.7987, 0.7683], ["O", 0.5217, 0.4154, 0.2059], ["O", 0.3635, 0.5888, 0.9082], ["Nb", 0.0289, 0.1825, 0.9936], ["Si", 0.3377, 0.4612, 0.9609], ["O", 0.4554, 0.1919, 0.5179], ["O", 0.0475, 0.577, 0.5734], ["O", 0.7661, 0.9711, 0.1494], ["O", 0.4539, 0.2212, 0.1075], ["Si", 0.3017, 0.9724, 0.306], ["O", 0.1948, 0.627, 0.3479], ["Si", 0.4544, 0.1306, 0.202], ["Nb", 0.7005, 0.6547, 0.6673], ["O", 0.4363, 0.1974, 0.3145], ["O", 0.7593, 0.9088, 0.9365], ["O", 0.4782, 0.9527, 0.6179], ["O", 0.8491, 0.5138, 0.4559], ["O", 0.9686, 0.634, 0.3209], ["O", 0.0163, 0.0992, 0.133], ["O", 0.1847, 0.0938, 0.9637], ["Nb", 0.6129, 0.9775, 0.9418], ["O", 0.0311, 0.1605, 0.458], ["O", 0.9068, 0.6257, 0.0241], ["Si", 0.63, 0.949, 0.1823], ["O", 0.8133, 0.266, 0.4643], ["O", 0.0069, 0.8881, 0.2832], ["O", 0.852, 0.9452, 0.7524], ["O", 0.1985, 0.0496, 0.3511], ["Nb", 0.9303, 0.9759, 0.1812], ["O", 0.9703, 0.8757, 0.0731], ["O", 0.7998, 0.71, 0.1982], ["O", 0.6528, 0.5216, 0.5886], ["O", 0.2159, 0.0726, 0.5572], ["Si", 0.3923, 0.2596, 0.4219], ["O", 0.8581, 0.4134, 0.6517], ["O", 0.6591, 0.2936, 0.6245], ["O", 0.9515, 0.0479, 0.9214], ["Nb", 0.8618, 0.1175, 0.4509], ["O", 0.4143, 0.9767, 0.391], ["O", 0.5827, 0.9297, 0.7986], ["Nb", 0.5121, 0.0449, 0.4996], ["O", 0.7436, 0.317, 0.8624], ["O", 0.614, 0.8586, 0.2778], ["Si", 0.1608, 0.527, 0.6287], ["O", 0.8583, 0.6999, 0.6225], ["O", 0.5789, 0.0713, 0.2118], ["O", 0.0825, 0.7188, 0.1492], ["O", 0.796, 0.7455, 0.4282], ["O", 0.2149, 0.2245, 0.7169], ["O", 0.4396, 0.025, 0.9411], ["Nb", 0.702, 0.7272, 0.3102], ["O", 0.8865, 0.9975, 0.5497], ["O", 0.1323, 0.651, 0.9122], ["O", 0.2388, 0.8414, 0.9254], ["O", 0.2724, 0.0181, 0.755], ["O", 0.5832, 0.7653, 0.6478], ["Si", 0.5278, 0.4725, 0.3269], ["Si", 0.1568, 0.4105, 0.1399], ["Si", 0.5248, 0.3456, 0.094], ["Si", 0.8873, 0.9284, 0.8783], ["O", 0.8625, 0.1604, 0.6855], ["O", 0.676, 0.1265, 0.9557], ["Nb", 0.2843, 0.995, 0.9043], ["O", 0.8754, 0.2429, 0.0165], ["O", 0.9654, 0.8176, 0.8802], ["Nb", 0.2738, 0.6946, 0.8401], ["O", 0.6293, 0.3989, 0.3927], ["Nb", 0.022, 0.7337, 0.0007], ["O", 0.0536, 0.7728, 0.4565], ["O", 0.2499, 0.8445, 0.29], ["O", 0.6583, 0.3217, 0.0586], ["Nb", 0.7836, 0.2964, 0.7147], ["O", 0.1229, 0.2894, 0.0817], ["O", 0.227, 0.6264, 0.708], ["Si", 0.7408, 0.2547, 0.9771], ["O", 0.7028, 0.6246, 0.801], ["O", 0.862, 0.0656, 0.3163], ["O", 0.2466, 0.4924, 0.53], ["O", 0.2128, 0.4023, 0.2611], ["O", 0.5656, 0.9026, 0.0702], ["O", 0.6664, 0.0598, 0.4713], ["Si", 0.915, 0.0349, 0.6733], ["O", 0.7993, 0.4699, 0.2047], ["O", 0.6199, 0.5904, 0.3263], ["O", 0.0625, 0.2737, 0.8653], ["Si", 0.1876, 0.0929, 0.6829], ["Si", 0.5055, 0.8572, 0.7082], ["Nb", 0.7368, 0.4078, 0.5047], ["O", 0.2506, 0.2496, 0.4382], ["O", 0.3507, 0.0287, 0.1941], ["O", 0.1278, 0.4225, 0.7084], ["O", 0.254, 0.4773, 0.064], ["O", 0.4211, 0.3935, 0.4083], ["O", 0.4143, 0.5639, 0.3242], ["Si", 0.1684, 0.3278, 0.7911]]}, "run_times": ["r²SCAN and HSE06 on the channel's crystal in our DFT code (8 atoms): 44 s on 16 vCPUs (Intel Xeon).", "melt and quench of the insulator on the channel with PET-MAD, 10 runs (234 atoms): 510 to 1,268 s each on 16 vCPUs (AMD EPYC, Intel Xeon).", "r²SCAN relaxation of the stack in our DFT code, 10 runs (234 atoms): 346 to 1,072 s each on 16 vCPUs (AMD EPYC, Intel Xeon).", "melt, quench and vibrations of the glass with PET-MAD, on its energy's gradient, 6 runs (104 atoms): 1,958 to 2,135 s each on 4 vCPUs (Intel Xeon).", "r²SCAN relaxation of the glass in our DFT code, 6 runs (104 atoms): 126 to 1,464 s each on 16 vCPUs (AMD EPYC, Intel Xeon).", "levels of the glass in our DFT code, once with HSE06 and twice with dielectric-dependent PBE0, 6 runs (104 atoms): 241 to 674 s each on 16 vCPUs (AMD EPYC, Intel Xeon)."]}